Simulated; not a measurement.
{"series": "surface segregation, as the strain changes (dopant: In; crystal: Ge; face: (001)-2×1; cover: none; in a cell of four dimers)", "what_changes": "the strain", "about": "These values are gathered from the members' own records, and the series may have further members that aren't given here. A pair of members is compared in the methods that have both. The methods disagree on it if two put it in opposite orders, each by more than any stated margin, and it's otherwise too close to tell if one is within that margin. Signs are counted likewise. A percentage is null where the mean size is within the margin. Agreement between methods doesn't show that they're right.", "quantities": [{"quantity": "the segregation energy from a deep layer to the lowest site in the outermost layer of the atoms that it replaces, with any cover left in place, in eV", "methods_and_checks": ["Plane-wave PAW DFT on slabs in the DFT code, with no zero-point terms. The structures were relaxed with r²SCAN+rVV10, and any other method is a single point on those. This sort of step missed our check against measurements. Against 6 measured segregation enthalpies on Si(001) and Ge(001), r²SCAN+rVV10 was off by 0.29 eV on average (53% of their mean size), and too low in 4. On the same structures the error was 0.30 eV (53%) in HSE06-D3(BJ), 0.26 eV (47%) in rev-vdW-DF2, 0.28 eV (51%) in RPBE. Of 9 differences over 0.3 eV between those cases, r²SCAN+rVV10 had the right sign in 8, and was off by 0.39 eV (72%) on average. The references are all one laboratory's, from growth that may not have reached equilibrium, and no compound was checked. RPBE has no dispersion term, so can put a state that dispersion binds, as it does a large adsorbed molecule, far too high. The methods' agreement is therefore also counted without it. "], "members": [{"member": "strained by −3.0% in its plane", "note": "Its own record lists a doubt.", "r²SCAN+rVV10": -1.1, "HSE06-D3(BJ)": -1.13, "rev-vdW-DF2": -0.99, "RPBE": -1.08}, {"member": "none", "note": "Its own record lists a doubt.", "r²SCAN+rVV10": -0.95, "HSE06-D3(BJ)": -0.97, "rev-vdW-DF2": -0.88, "RPBE": -0.96}], "agreement": {"margin": 0.03, "all methods but RPBE": {"on_each_member's_sign": {"agree": 2, "disagree": 0}, "on_each_pair's_order": {"agree": 1, "disagree": 0}}, "all methods": {"on_each_member's_sign": {"agree": 2, "disagree": 0}, "on_each_pair's_order": {"agree": 1, "disagree": 0}}, "HSE06-D3(BJ) against r²SCAN+rVV10": {"on_each_member's_sign": {"agree": 2, "disagree": 0}, "on_each_pair's_order": {"agree": 1, "disagree": 0}, "mean_difference": -0.025, "mean_absolute_difference_as_percent_of_the_mean_size": 2.4, "mean_absolute_difference_in_changes_between_members_as_percent_of_their_mean_size": 6.7}, "rev-vdW-DF2 against r²SCAN+rVV10": {"on_each_member's_sign": {"agree": 2, "disagree": 0}, "on_each_pair's_order": {"agree": 1, "disagree": 0}, "mean_difference": 0.09, "mean_absolute_difference_as_percent_of_the_mean_size": 8.8, "mean_absolute_difference_in_changes_between_members_as_percent_of_their_mean_size": 26.7}, "RPBE against r²SCAN+rVV10": {"on_each_member's_sign": {"agree": 2, "disagree": 0}, "on_each_pair's_order": {"agree": 1, "disagree": 0}, "mean_difference": 0.005, "mean_absolute_difference_as_percent_of_the_mean_size": 1.5, "mean_absolute_difference_in_changes_between_members_as_percent_of_their_mean_size": 20.0}}}, {"quantity": "the segregation energy from a deep layer to the lowest site in the second outermost layer of the atoms that it replaces, with any cover left in place, in eV", "methods_and_checks": ["Plane-wave PAW DFT on slabs in the DFT code, with no zero-point terms. The structures were relaxed with r²SCAN+rVV10, and any other method is a single point on those. This sort of step missed our check against measurements. Against 6 measured segregation enthalpies on Si(001) and Ge(001), r²SCAN+rVV10 was off by 0.29 eV on average (53% of their mean size), and too low in 4. On the same structures the error was 0.30 eV (53%) in HSE06-D3(BJ), 0.26 eV (47%) in rev-vdW-DF2, 0.28 eV (51%) in RPBE. Of 9 differences over 0.3 eV between those cases, r²SCAN+rVV10 had the right sign in 8, and was off by 0.39 eV (72%) on average. The references are all one laboratory's, from growth that may not have reached equilibrium, and no compound was checked. RPBE has no dispersion term, so can put a state that dispersion binds, as it does a large adsorbed molecule, far too high. The methods' agreement is therefore also counted without it. "], "members": [{"member": "strained by −3.0% in its plane", "note": "Its own record lists a doubt.", "r²SCAN+rVV10": -0.42, "HSE06-D3(BJ)": -0.38, "rev-vdW-DF2": -0.43, "RPBE": -0.48}, {"member": "none", "note": "Its own record lists a doubt.", "r²SCAN+rVV10": -0.33, "HSE06-D3(BJ)": -0.33, "rev-vdW-DF2": -0.32, "RPBE": -0.34}], "agreement": {"margin": 0.03, "all methods but RPBE": {"on_each_member's_sign": {"agree": 2, "disagree": 0}, "on_each_pair's_order": {"agree": 1, "disagree": 0}}, "all methods": {"on_each_member's_sign": {"agree": 2, "disagree": 0}, "on_each_pair's_order": {"agree": 1, "disagree": 0}}, "HSE06-D3(BJ) against r²SCAN+rVV10": {"on_each_member's_sign": {"agree": 2, "disagree": 0}, "on_each_pair's_order": {"agree": 1, "disagree": 0}, "mean_difference": 0.02, "mean_absolute_difference_as_percent_of_the_mean_size": 5.3, "mean_absolute_difference_in_changes_between_members_as_percent_of_their_mean_size": 44.4}, "rev-vdW-DF2 against r²SCAN+rVV10": {"on_each_member's_sign": {"agree": 2, "disagree": 0}, "on_each_pair's_order": {"agree": 1, "disagree": 0}, "mean_difference": 0.0, "mean_absolute_difference_as_percent_of_the_mean_size": 2.7, "mean_absolute_difference_in_changes_between_members_as_percent_of_their_mean_size": 22.2}, "RPBE against r²SCAN+rVV10": {"on_each_member's_sign": {"agree": 2, "disagree": 0}, "on_each_pair's_order": {"agree": 1, "disagree": 0}, "mean_difference": -0.035, "mean_absolute_difference_as_percent_of_the_mean_size": 9.3, "mean_absolute_difference_in_changes_between_members_as_percent_of_their_mean_size": 55.6}}}]}